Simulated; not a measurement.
{"formula": "V3Ga", "space_group": "Pm-3n", "property": "sound speeds, the Debye temperature, and rough estimates of the thermal conductivity", "method": {"name": "Christoffel's equation for sound, starting from the crystal as relaxed in LDA", "program": "dft", "in_general": "The elastic constants, from strained cells in the ground state's own method, give the speeds and the Debye temperature. Cahill's model gives the conductivity of a glass, and Slack's formula a rough one for the crystal, with no scattering calculated and the anharmonicity guessed from Poisson's ratio. In our test on 51 measured crystals, with r²SCAN's elastic constants, Slack's was typically off by a factor of 2.6, either way. The ground state's own program gives the stresses. Our own scripts fit the elastic constants to them, and apply the published formulas."}, "values": {"longitudinal_sound_speed_of_a_polycrystal_in_km/s": null, "shear_sound_speed_of_a_polycrystal_in_km/s": null, "Debye_mean_of_the_sound_speeds_in_km/s": null, "highest_sound_speed_in_any_direction_in_km/s": null, "lowest_sound_speed_in_any_direction_in_km/s": null, "acoustic_impedance_of_a_polycrystal_in_MRayl": null, "Debye_temperature_from_the_elastic_constants_in_K": null, "least_lattice_thermal_conductivity_at_300_K_by_Cahill's_model_in_W/(m_K)": null, "lattice_thermal_conductivity_at_300_K_by_Slack's_formula_in_W/(m_K)": null}, "structure": {"cell": {"a": 4.672}, "sites": [["V", "6c", 0.25, 0, 0.5], ["Ga", "2a", 0, 0, 0]], "relaxed_in": "LDA", "starting_structure": "a calculated one from the Materials Project"}, "notes_on_the_results": {"notes": ["Sound, from the elastic constants by the DFT code's LDA: there are no speeds to give.", "Elastic constants in GPa (atoms relaxed under strains of about 2%): C₁₁ = 194, C₁₂ = 202, C₄₄ = 25.3.", "The crystal is mechanically unstable, and has no moduli: a strain in the proportions ε₁ = ε₂ = −0.5, ε₃ = 1 lowers its energy."]}, "run_times": {"this_calculation": ["LDA relaxation in a fixed cell for the elastic constants, 2 runs (8 atoms, 15×15×15 k-mesh, 5 steps): 35 to 37 s each on 16 vCPUs (AMD EPYC)."]}}